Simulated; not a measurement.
{"formula": "Ba3CoSb2O9", "space_group": "P-3m1", "property": "band gap", "method": {"name": "HSE06, without phonons or spin–orbit coupling, but for the values that name the coupling", "program": "dft", "known_error": "In our tests on 44 magnetic insulators of 3d metals, HSE06 missed the measured gap, mostly an edge of absorption, by 0.7 eV on average, and was usually too wide."}, "notes": ["Whether the gap is direct is judged in the zone of the magnetic cell, which is twice as large as the crystal's primitive cell and folds its bands.", "That is with the moments along c, and is only an estimate, since a magnet's band edges may be other states in the two methods.", "The remaining notes are on the crystal's structure and ground state.", "r²SCAN+U can choose the wrong magnetic order, or give one to a crystal that really has none."], "structure": {"cell": {"a": 5.777, "c": 7.121}, "sites": [["Ba", "1a", 0, 0, 0], ["Ba", "2d", "1/3", "2/3", 0.3447], ["Co", "1b", 0, 0, 0.5], ["Sb", "2d", "1/3", "2/3", 0.8283], ["O", "3e", 0.5, 0, 0], ["O", "6i", 0.1708, 0.8292, 0.6779]], "relaxed_in": "r²SCAN+U (U = 2.3 eV on Co)", "starting_structure": "a calculated one from the Alexandria database"}, "values": {"band_gap_eV": 1.46, "gap_type": "indirect", "least_direct_gap_eV": 1.53, "band_gap_with_spin_orbit_eV": 1.46, "sizes_of_the_largest_moments_within_atomic_spheres_μB": {"Co": 2.65}}, "measured": ["Measured on Ba3CoSb2O9 (6-layer polytype, P63/mmc): ordered moment 1.35 μB (for Co, 2.3 K, powder neutron diffraction)."], "ground_state": {"method": "r²SCAN+U", "program": "dft", "energy_above_hull_meV_per_atom": 0, "band_gap_eV": 0.8, "band_gap_with_spin_orbit_eV": 0.8, "magnetic_order": "antiferromagnetic"}, "notes_on_the_results": {"notes": ["Spin–orbit coupling doesn't change the gap in r²SCAN+U on this structure, and so is taken not to change HSE06's."]}, "run_times": {"this_property": ["HSE06 single point with band energies (30 atoms, 24 k-points, bands at 3 k-points, spin-polarised): 2.5 min on 16 vCPUs (AMD EPYC)."]}}